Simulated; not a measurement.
{"formula": "Tl6MnCl8", "space_group": "Fm-3m", "property": "band gap", "method": {"name": "HSE06, without phonons or spin–orbit coupling, but for the values that name the coupling", "program": "dft", "known_error": "In our tests on 44 magnetic insulators of 3d metals, HSE06 missed the measured gap, mostly an edge of absorption, by 0.7 eV on average, and was usually too wide."}, "notes": ["Excitations within a partly filled d shell can absorb light far below this gap.", "That is with the moments along c, and is only an estimate, since a magnet's band edges may be other states in the two methods.", "The remaining notes are on the crystal's structure and ground state.", "r²SCAN+U+rVV10 can choose the wrong magnetic order, or give one to a crystal that really has none."], "caution": "The crystal's structure or ground state is in some doubt; see the notes after the results.", "structure": {"cell": {"a": 12.555}, "sites": [["Tl", "24d", 0, 0.25, 0.25], ["Mn", "4a", 0, 0, 0], ["Cl", "8c", 0.25, 0.25, 0.25], ["Cl", "24e", 0.2053, 0, 0]], "relaxed_in": "r²SCAN+U+rVV10 (U = 1.7 eV on Mn)", "starting_structure": "a calculated one, made by putting other elements into a structure from the Materials Project or the Crystallography Open Database and relaxing it with the learned potential PET-OMat"}, "values": {"band_gap_eV": 3.22, "gap_type": "direct", "valence_top_at": "Γ", "conduction_bottom_at": "Γ", "least_direct_gap_eV": 3.22, "band_gap_with_spin_orbit_eV": 3.0, "sizes_of_the_largest_moments_within_atomic_spheres_μB": {"Mn": 4.53}}, "ground_state": {"method": "r²SCAN+U+rVV10", "program": "dft", "energy_above_hull_meV_per_atom": 55, "band_gap_eV": 2.71, "band_gap_with_spin_orbit_eV": 2.5, "magnetic_order": "ferromagnetic", "kind_of_order_is_decided_in_this_method": false}, "notes_on_the_results": {"notes": ["Both edges belong to the majority spin.", "The gap with spin–orbit coupling is HSE06's, less the 0.22 eV that the coupling takes from the gap in r²SCAN+U+rVV10 on this structure.", "The remaining notes are on the crystal's structure and ground state.", "The magnetic order is undecided, since the lowest states are too close to rank with confidence. The spins lie 8.9 Å or more apart and hardly couple, so they would be paramagnetic at all but the lowest temperatures.", "The gap depends on the order: in r²SCAN+U+rVV10 and on the same k-points, another state, with opposed spins and no net moment, has a gap that is 0.07 eV wider."]}, "run_times": {"this_property": ["HSE06 single point (15 atoms, 16 k-points, spin-polarised): 14 s on 16 vCPUs (AMD EPYC)."]}}